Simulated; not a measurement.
{"material": "amorphous Al₇₆Si₁₉Zr₅ oxide", "family": "silicate glasses and oxynitrides", "design": {"base": "Al", "second": "Si", "second_percent": 19, "third": "Zr", "third_percent": 5, "fourth": null, "fourth_percent": 0, "nitrogen": 0}, "nominal_atomic_percent": {"Al": 29.01, "O": 61.83, "Si": 7.25, "Zr": 1.91}, "method": "One cell of this glass, which learned potentials quenched from the melt and DFT then relaxed. One cell's values scatter about the glass's. Springs kept the hot anions from pairing. So fast a quench leaves more disorder than a real glass has, and the composition may really crystallise or unmix. VASP then calculated the cells in r²SCAN+rVV10 at one k-point, without spin. A cell counts as relaxed if no force is over 0.15 eV/Å. A learned potential proposes how the ions follow a strain or a field, and directions in which it slides are pinned. That can leave one cell's modulus a fifth too high. The moduli are Voigt's averages, an upper bound. Neighbours are counted within 1.32 times the cation's usual distance to its three nearest anions, and their means are over the cations. The mean bond length averages each kind of bond's median. The formation energy is from the elements' crystals and molecules, whose runs had their own cutoff and k-meshes, with no correction. The electrons' responses are plain r²SCAN's. The spectrum is of independent electrons on a finer mesh, with the empty bands raised by HSE06's shift. Tauc's line is fitted where α is 30,000 to 200,000 per cm, and no gap is given where it ends well below the cells' lowest transitions. The index is at 633 nm, from ε∞ in a finite field, with that spectrum's dispersion.", "check_against_measurements": {"summary": "Against measurements on dense films and bulk glasses of oxides and oxynitrides, this method's mean error, and its root-mean-square error in a change, were: density 1% low and 5% (45 cases); Young's modulus 18% low and 21% (29 cases); index 1% high and 3% (34 cases); dielectric constant κ 3% low and 37% (76 cases); Tauc gap 13% low and 23% (31 cases, and 1 with no value). Over amorphous materials of all sorts, they were 1% high and 2% for 50 bond lengths, and 1% high and 13% for 53 coordination numbers. No formation energy or thermal conductivity was compared.", "properties": {"density": {"bar": "met", "least_change_taken_as_resolved": "12%"}, "Young's modulus": {"bar": "missed, with an error in a change of 21% (23% among films), against a bar of 11% and 64% for predicting no change", "least_change_taken_as_resolved": "26%"}, "refractive index": {"bar": "missed, with an error in a change of 4.1% among films, against a bar of 3.5% and 19% for predicting no change", "least_change_taken_as_resolved": "7%"}, "dielectric constant κ": {"bar": "missed, with an error in a change of 37% (45% among films), against a bar of 15% and 90% for predicting no change", "least_change_taken_as_resolved": "45%"}, "Tauc gap": {"bar": "missed, with an error in a change of 23%, against a bar of 9% and 39% for predicting no change", "least_change_taken_as_resolved": "26%"}, "mean bond length": {"bar": "missed, with an error in a change of 2.7% among films, against a bar of 2% and 22% for predicting no change", "least_change_taken_as_resolved": "4%"}, "mean coordination number": {"bar": "missed, with an error in a change of 13% (15% among films), against a bar of 10% and 69% for predicting no change", "least_change_taken_as_resolved": "17%"}}}, "atoms_in_the_cell": {"Al": 28, "O": 60, "Si": 7, "Zr": 2}, "density_g_per_cm3": 3.357, "youngs_modulus_gpa": 184.427, "mean_coordination": 4.946, "mean_bond_length_angstrom": 1.839, "formation_energy_ev_per_atom": -3.181, "bulk_modulus_gpa": 135.529, "shear_modulus_gpa": 72.427, "failures": [], "structure_from_the_learned_potential": {"cubic_cell_side_angstrom": 10.132, "positions_angstrom": {"Al": [[5.793, 2.885, 4.408], [6.884, 5.225, 2.698], [3.054, 9.305, 8.694], [7.885, 8.574, 7.236], [0.512, 3.365, 2.05], [6.363, 3.057, 7.276], [5.0, 1.416, 9.227], [8.601, 4.945, 0.788], [7.809, 7.736, 9.821], [3.619, 2.114, 3.122], [8.428, 2.641, 3.047], [1.889, 2.058, 5.969], [4.724, 0.821, 6.351], [7.575, 5.647, 7.87], [7.361, 0.124, 5.156], [4.586, 5.365, 6.14], [5.047, 7.248, 1.438], [8.148, 0.856, 9.197], [5.294, 8.242, 7.408], [0.491, 9.464, 6.446], [0.968, 8.194, 0.346], [9.273, 7.549, 2.429], [9.569, 3.192, 7.657], [2.759, 9.966, 4.393], [3.28, 6.205, 8.917], [3.584, 10.013, 1.207], [1.235, 1.06, 9.03], [3.325, 3.403, 8.392]], "O": [[0.071, 1.589, 2.308], [5.664, 4.024, 5.869], [4.659, 8.874, 2.284], [0.375, 4.843, 0.909], [8.41, 6.894, 6.716], [4.576, 2.314, 7.569], [4.163, 9.473, 5.433], [6.529, 9.061, 4.032], [2.499, 4.471, 9.598], [3.716, 7.728, 8.126], [8.872, 9.723, 6.168], [8.908, 9.307, 2.474], [5.788, 6.508, 2.973], [8.243, 5.894, 9.478], [0.084, 2.713, 6.058], [3.686, 5.763, 4.699], [4.693, 6.023, 10.098], [5.346, 6.964, 6.11], [9.292, 7.314, 4.188], [2.834, 0.569, 2.709], [3.594, 5.023, 7.551], [6.473, 9.337, 6.561], [0.17, 4.527, 8.435], [6.754, 1.749, 8.617], [7.127, 3.758, 3.618], [6.683, 7.432, 8.305], [7.829, 1.145, 3.707], [0.479, 10.068, 0.348], [9.831, 3.665, 3.666], [1.982, 2.334, 7.749], [8.382, 5.986, 2.202], [6.578, 4.61, 1.015], [3.441, 6.657, 2.062], [0.973, 7.738, 2.106], [3.46, 1.651, 5.106], [6.278, 1.612, 5.75], [2.751, 8.725, 0.248], [2.639, 8.186, 4.02], [2.009, 3.756, 5.094], [1.524, 6.702, 9.43], [9.656, 1.727, 8.689], [0.702, 7.771, 6.298], [1.436, 9.743, 7.986], [6.577, 8.107, 0.9], [6.123, 4.636, 8.42], [8.295, 9.267, 8.806], [8.022, 3.892, 7.23], [5.188, 0.518, 0.617], [8.785, 3.324, 1.443], [10.084, 5.314, 5.78], [2.254, 3.333, 2.609], [5.344, 1.553, 3.116], [9.381, 7.735, 0.524], [8.082, 0.782, 0.832], [2.924, 0.976, 9.75], [4.571, 10.024, 8.012], [4.314, 3.709, 3.598], [1.371, 0.406, 5.373], [4.62, 3.22, 9.85], [1.613, 5.616, 3.454]], "Si": [[5.516, 4.586, 9.939], [2.172, 7.059, 2.928], [9.532, 0.337, 1.544], [2.884, 4.565, 3.807], [1.038, 5.133, 9.601], [0.368, 3.994, 5.07], [9.692, 6.87, 5.637]], "Zr": [[6.523, 10.052, 2.229], [4.805, 7.79, 4.278]]}}, "structure_relaxed_by_dft": {"cubic_cell_side_angstrom": 10.119, "positions_angstrom": {"Al": [[5.792, 2.885, 4.402], [6.88, 5.214, 2.697], [3.049, 9.294, 8.683], [7.863, 8.566, 7.223], [0.516, 3.363, 2.042], [6.35, 3.051, 7.263], [4.988, 1.412, 9.215], [8.589, 4.939, 0.774], [7.795, 7.726, 9.804], [3.619, 2.115, 3.114], [8.427, 2.631, 3.036], [1.892, 2.053, 5.965], [4.737, 0.812, 6.346], [7.552, 5.642, 7.85], [7.357, 0.124, 5.145], [4.582, 5.362, 6.132], [5.04, 7.235, 1.433], [8.135, 0.856, 9.186], [5.276, 8.24, 7.386], [0.492, 9.449, 6.441], [0.965, 8.187, 0.341], [9.266, 7.532, 2.418], [9.546, 3.191, 7.645], [2.76, 9.961, 4.393], [3.272, 6.198, 8.896], [3.578, 10.002, 1.204], [1.229, 1.065, 9.025], [3.319, 3.396, 8.379]], "O": [[0.069, 1.592, 2.313], [5.653, 4.02, 5.858], [4.644, 8.858, 2.282], [0.382, 4.852, 0.925], [8.391, 6.886, 6.7], [4.573, 2.31, 7.559], [4.156, 9.452, 5.437], [6.512, 9.051, 4.028], [2.498, 4.47, 9.589], [3.703, 7.719, 8.104], [8.862, 9.707, 6.158], [8.909, 9.288, 2.482], [5.785, 6.494, 2.966], [8.221, 5.887, 9.459], [0.086, 2.706, 6.055], [3.674, 5.762, 4.697], [4.678, 6.02, 10.087], [5.346, 6.958, 6.098], [9.294, 7.287, 4.176], [2.834, 0.568, 2.708], [3.587, 5.014, 7.537], [6.456, 9.348, 6.551], [0.164, 4.51, 8.443], [6.744, 1.75, 8.604], [7.13, 3.749, 3.612], [6.669, 7.435, 8.288], [7.827, 1.142, 3.703], [0.485, 10.059, 0.349], [9.823, 3.661, 3.658], [1.98, 2.324, 7.748], [8.372, 5.977, 2.189], [6.569, 4.601, 1.015], [3.444, 6.634, 2.087], [0.974, 7.722, 2.092], [3.462, 1.641, 5.097], [6.281, 1.62, 5.74], [2.753, 8.704, 0.248], [2.623, 8.187, 4.016], [2.014, 3.74, 5.085], [1.518, 6.702, 9.411], [9.641, 1.726, 8.68], [0.71, 7.755, 6.297], [1.43, 9.73, 7.979], [6.567, 8.095, 0.901], [6.107, 4.63, 8.408], [8.282, 9.26, 8.792], [8.004, 3.889, 7.212], [5.184, 0.509, 0.613], [8.778, 3.318, 1.426], [10.08, 5.3, 5.792], [2.257, 3.331, 2.595], [5.341, 1.553, 3.112], [9.366, 7.733, 0.515], [8.075, 0.778, 0.834], [2.922, 0.974, 9.742], [4.563, 10.011, 8.008], [4.318, 3.71, 3.591], [1.37, 0.404, 5.372], [4.608, 3.209, 9.841], [1.599, 5.609, 3.463]], "Si": [[5.501, 4.578, 9.93], [2.16, 7.049, 2.934], [9.525, 0.333, 1.55], [2.883, 4.562, 3.796], [1.035, 5.132, 9.598], [0.372, 3.988, 5.063], [9.683, 6.855, 5.634]], "Zr": [[6.515, 10.041, 2.224], [4.789, 7.774, 4.263]]}}, "run_times": ["melt and quench on the learned potential PET-MAD-S 1.6 (with VASP's single points, to correct its pressure), 6 runs (97 to 102 atoms): 4,416 to 7,203 s each on 4 vCPUs (AMD EPYC, Intel Xeon).", "r²SCAN+rVV10 relaxation in VASP, 6 runs (97 to 102 atoms): 290 to 668 s each on 16 vCPUs (AMD EPYC).", "r²SCAN response to a field in VASP, 4 runs (97 to 102 atoms): 441 to 1,284 s each on 16 vCPUs (AMD EPYC, Intel Xeon).", "r²SCAN+rVV10 force constants in VASP, 4 runs (97 to 102 atoms): 243 to 877 s each on 16 vCPUs (AMD EPYC, Intel Xeon).", "r²SCAN+rVV10 elastic constants in VASP, 6 runs (97 to 102 atoms): 674 to 916 s each on 16 vCPUs (AMD EPYC, Intel Xeon).", "HSE06 levels in VASP, 4 runs (97 to 102 atoms): 68 to 135 s each on 16 vCPUs (AMD EPYC, Intel Xeon).", "r²SCAN optical spectrum in VASP, 4 runs (97 to 102 atoms): 225 to 806 s each on 16 vCPUs (AMD EPYC, Intel Xeon)."]}